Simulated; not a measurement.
{"formula": "Co13Ni3", "space_group": "Amm2", "property": "relaxed structure and formation energy", "method": {"name": "r²SCAN", "program": "dft", "known_error": "On magnetic metals in our tests, it missed measured formation enthalpies by 0.08 eV per atom and volumes by 2% on average. Its competing phases and elements may have used one too. Put on one zero, their energies agreed within 0.13 meV per atom in nine of ten, but about one magnetic run in fifty ended in another state."}, "notes": ["A learned potential took the relaxation's first steps, and DFT finished it. No distortion of lower symmetry was looked for, except any that an order of spins or orbitals brings, so the crystal may be unstable against one.", "The hull is built from a list of measured and predicted phases of these elements, in the same method. Most of those were relaxed by a learned potential and then loosely by DFT, which in a few left the potential's cell as it was.", "In our tests the cohesive energies of 22 transition metals missed by 0.4 eV per atom on average, and a compound carries its elements' errors in proportion.", "The states at the Fermi level are averaged over about 0.1 eV.", "A label such as Co1 counts that element's sites, in the structure's order.", "The formation energy is relative to ferromagnetic fcc Co (lower in r²SCAN than its usual form) and ferromagnetic fcc Ni.", "Our list of phases has no other structure of this formula, so none was compared.", "r²SCAN puts the magnetic metals Cr, Fe and Co too low in energy beside many of their compounds, so one that has been made can seem unstable, most of all where that element is among its competing phases. In our tests, the formation energies of CoSb, Co₂P, Zr₂Co, HfCo₂, FeGe, FeSi and Cr₃Si lay about 0.1 to 0.2 eV per atom above measured ones, but those of Pt's alloys with Cr or Fe (CrPt₃, FePt, FePt₃ and Fe₃Pt) lay about as far below.", "r²SCAN can give a metal moments that are too large, or that the real one lacks, and can choose the wrong order."], "values": {"formation_energy_eV_per_atom": 0.009, "energy_above_hull_meV_per_atom": 25, "cohesive_energy_eV_per_atom": 4.7, "band_gap_eV": 0.0, "states_at_fermi_level_per_eV_per_atom": 0.73, "unenhanced_sommerfeld_coefficient_mJ_per_K2_per_mol_of_atoms": 1.72, "density_g_per_cm3": 9.2, "volume_Å3_per_atom": 10.62, "magnetic_order": "ferromagnetic", "kind_of_order_is_decided_in_this_method": true, "net_moment_μB_per_formula_unit": 25.4, "dimensions_of_bonding": 3, "is_polar": true, "nearest_neighbours_Å": {"Co–Co": 2.45, "Co–Ni": 2.46}, "neighbours": {"Co1": "8 Co (4 at 2.46 and 4 at 2.47 Å) and 4 Ni (2 at 2.47 and 2 at 2.49 Å) [anticuboctahedron]", "Co2, Co3, Co5 and Co7": "10 Co at 2.45 to 2.51 Å and 2 Ni at 2.46 to 2.48 Å [anticuboctahedron]", "Co4": "11 Co at 2.45 to 2.51 Å and 1 Ni at 2.46 Å [anticuboctahedron]", "Co6": "9 Co (3 at 2.46, 4 at 2.47 and 2 at 2.48 Å) and 3 Ni at 2.46 Å [anticuboctahedron]", "Ni1": "10 Co (8 at 2.46 and 2 at 2.47 Å) and 2 Ni at 2.47 Å [anticuboctahedron]", "Ni2": "9 Co at 2.46 to 2.49 Å and 3 Ni (1 at 2.46, 1 at 2.47 and 1 at 2.48 Å) [anticuboctahedron]"}, "lowest_mixture_of_other_formulas": [{"formula": "Co3Ni", "space_group": "P6_3/mmc", "share_of_atoms": 0.75, "formation_energy_eV_per_atom": -0.021, "structure_is_from": "the Materials Project"}, {"formula": "Co", "share_of_atoms": 0.25}], "energy_above_that_mixture_meV_per_atom": 25}, "structure": {"cell": {"a": 4.94, "b": 8.02, "c": 8.581}, "sites": [["Co", "2a", 0, 0, 0.0022], ["Co", "2a", 0, 0, 0.5021], ["Co", "2b", 0.5, 0, 0.5], ["Co", "4c", 0.2523, 0, 0.2487], ["Co", "4d", 0, 0.2508, 0.1675], ["Co", "4e", 0.5, 0.25, 0.1652], ["Co", "8f", 0.2498, 0.2501, 0.4162], ["Ni", "2b", 0.5, 0, 1], ["Ni", "4c", 0.2508, 0, 0.7508]], "relaxed_in": "r²SCAN", "before_relaxation": {"source": "a calculated one from the Alexandria database", "space_group": "Amm2", "cell": {"a": 4.999, "b": 8.057, "c": 8.63}, "sites": [["Co", "2a", 0, 0, 0], ["Co", "2a", 0, 0, 0.4985], ["Co", "2b", 0.5, 0, 0.4988], ["Co", "4c", 0.2511, 0, 0.2488], ["Co", "4d", 0, 0.2489, 0.1669], ["Co", "4e", 0.5, 0.2499, 0.1662], ["Co", "8f", 0.2502, 0.2494, 0.4165], ["Ni", "2b", 0.5, 0, 0.9996], ["Ni", "4c", 0.2499, 0, 0.7489]]}}, "notes_on_the_results": {"notes": ["The relaxed crystal is itself among the listed phases, one from Alexandria."]}, "run_times": {"relaxation_and_ground_state": ["The learned potential PET-OMat, first guess at the structure, which DFT may not use (16 atoms): 14 s on 4 vCPUs (AMD EPYC).", "r²SCAN single point, 6 runs: from 21 s (16 atoms, 250 k-points, light settings) to 3.4 min (32 atoms, 144 k-points, spin-polarised, light settings) on 4 vCPUs, summing to 10 min.", "r²SCAN single point, 6 runs (spin-polarised): from 33 s (32 atoms, 144 k-points, light settings) to 72 s (32 atoms, 240 k-points) on 16 vCPUs, summing to 5.0 min.", "r²SCAN single point (16 atoms, 504 k-points, spin-polarised): 5 s on one H100 GPU.", "r²SCAN relaxation, 4 runs (spin-polarised): from 35 s (16 atoms, 250 k-points, 5 steps) to 2.9 min (32 atoms, 128 k-points, 8 steps) on 16 vCPUs, summing to 6.4 min.", "r²SCAN relaxation (16 atoms, 250 k-points, spin-polarised, 6 steps): 15 min on 4 vCPUs (AMD EPYC 7R43).", "r²SCAN single point, with its SCF unconverged, 16 runs (spin-polarised, light settings): from 8.1 min (16 atoms, 250 k-points) to 57 min (32 atoms, 144 k-points) on 4 vCPUs, summing to 6.2 h.", "r²SCAN single point, with its SCF unconverged, 3 runs (32 atoms, 144 k-points, spin-polarised, light settings): 5.8 to 7.9 min each on 16 vCPUs (AMD EPYC), summing to 20 min.", "r²SCAN single point, 30 runs (spin-polarised, light settings): from 83 s to 13 min (both of those: 16 atoms, 250 k-points) on 16 vCPUs, summing to 2.8 h.", "r²SCAN single point, 2 runs (16 atoms, 250 k-points, spin-polarised, light settings): 1.9 to 2.0 min each on one H100 GPU.", "r²SCAN single point, 5 runs (spin-polarised, light settings): from 3.1 min (16 atoms, 250 k-points) to 34 min (32 atoms, 144 k-points) on 4 vCPUs (Intel Xeon), summing to 75 min.", "r²SCAN single point, 8 runs (32 atoms, 144 k-points, spin-polarised, light settings): 4.2 to 8.8 min each on 32 vCPUs, summing to 52 min.", "r²SCAN single point with band energies (16 atoms, 504 k-points, bands at 221 k-points, spin-polarised): 1.9 min on 16 vCPUs (AMD EPYC).", "Together these used 114 vCPU-hours and 4.0 min of an H100."]}}